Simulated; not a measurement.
{"formula": "BaMgSb2", "space_group": "I4/mmm", "property": "plasma frequency and Fermi velocity", "method": {"name": "r²SCAN+rVV10", "program": "The DFT code and BoltzTraP2 26.3.1", "known_error": "In our tests on 28 metals, its plasma frequencies missed the measured ones by 13% in the median and were mostly too high, most of all in the magnets Fe and FeSn, at 1.7 and 2.6 times the measured."}, "caution": "Some of these results are doubtful; see the notes after them.", "values": {"plasma_frequency_eV": null, "rms_fermi_velocity_1e5_m_per_s": null, "resistivity_times_mean_free_path_1e-16_ohm_m2": null}, "structure": {"cell": {"a": 4.544, "c": 24.833}, "sites": [["Ba", "4e", 0, 0, 0.1109], ["Mg", "4d", 0, 0.5, 0.25], ["Sb", "4c", 0, 0.5, 0], ["Sb", "4e", 0, 0, 0.3205]], "relaxed_in": "r²SCAN+rVV10", "starting_structure": "a calculated one from the Open Quantum Materials Database"}, "ground_state": {"method": "r²SCAN+rVV10", "program": "dft", "energy_above_hull_meV_per_atom": 8, "magnetic_order": "none"}, "notes_on_the_results": {"notes": ["The sums over the Fermi surface are at 300 K, without spin–orbit coupling. The plasma frequency is Drude's, unscreened. All electrons are taken to have one mean free path λ, which isn't calculated. Correlations that make electrons heavier are left out. The figures below failed a check, so they are only a guide, and aren't given as values.", "The plasma frequency is 3.80 eV in the ab plane and 0.36 along c, with a root mean square of 3.11. The root-mean-square velocity is 8.23 × 10⁵ m/s. On their own k-mesh, these sums have 0.17 states per eV and atom at the Fermi level.", "The resistivity times λ is 40.4 × 10⁻¹⁶ Ω m² in the ab plane and 1100 along c, with a harmonic mean of 59.5. A product of over 999 isn't given as a value, since it is only rough, and the k-mesh's noise can make it far too low.", "These figures aren't settled: between the two densest k-meshes that were used, the lowest, the middle and the highest plasma frequency differ by 0.19, 0.33 and 0.33 eV, and their root mean square by 9%.", "A check of the slopes at some points suggests that the interpolation makes the plasma frequency about 3% too low."]}, "run_times": {"this_property": ["r²SCAN+rVV10 single point with band energies (8 atoms, 243 k-points, bands at 40 k-points): 18 s on 4 vCPUs (AMD EPYC).", "r²SCAN+rVV10 single point with band energies, 16 runs (8 atoms, 243 k-points): from 12 s (bands at 87 k-points) to 90 s (bands at 1,776 k-points) on 16 vCPUs (AMD EPYC), summing to 9.2 min.", "BoltzTraP2, band interpolation and Boltzmann transport, 5 runs (8 atoms, 3 bands): from 4 s (40 irreducible k-points) to 18 s (1,380 irreducible k-points) on 4 vCPUs (AMD EPYC), summing to 43 s.", "BoltzTraP2, band interpolation and Boltzmann transport, 2 runs (8 atoms, 3 bands): 92 s (3,553 irreducible k-points) and 7.8 min (10,074 irreducible k-points) on 32 vCPUs (AMD EPYC).", "Together these used 7.5 vCPU-hours."]}}